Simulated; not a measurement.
{"formula": "LaNiPtSn2", "space_group": "P4/nmm", "property": "electric field gradients and quadrupole couplings", "method": {"name": "r²SCAN", "program": "our DFT code", "known_error": "These runs use's own PAW data, which differ from the ground state's."}, "notes": ["The gradients are for atoms at rest. Vzz is the tensor's principal value of largest size. A coupling is the size of eQVzz/h, for the isotope's tabulated quadrupole moment Q (Stone, IAEA, INDC(NDS)-0833, 2021). A site's number counts its element's sites in the structure's order.", "Spin–orbit coupling is left out, which can move the gradients at and beside Pt and Sn. In our tests it moved some heavy elements' by next to nothing, and Bi's in Bi₂Se₃ by over half.", "We haven't compared a gradient at Pt with measurement, so the known error doesn't cover it."], "caution": "Some of these results are doubtful; see the notes after them.", "structure": {"origin_choice": 2, "cell": {"a": 4.561, "c": 10.258}, "sites": [["La", "2c", 0.25, 0.25, 0.2454], ["Ni", "2c", 0.25, 0.25, 0.6168], ["Pt", "2a", 0.75, 0.25, 0], ["Sn", "2b", 0.75, 0.25, 0.5], ["Sn", "2c", 0.25, 0.25, 0.8598]], "relaxed_in": "r²SCAN", "starting_structure": "a calculated one from the Open Quantum Materials Database"}, "values": {"sites": {"La": {"Vzz_1e21_V_per_m2": 0.73, "asymmetry": 0.0, "isotope": "139La", "quadrupole_coupling_size_MHz": 3.63, "highest_NQR_line_MHz": 0.779}, "Ni": {"Vzz_1e21_V_per_m2": -1.41, "asymmetry": 0.0, "isotope": "61Ni", "quadrupole_coupling_size_MHz": 5.53, "highest_NQR_line_MHz": 2.76}, "Pt": {"Vzz_1e21_V_per_m2": -3.94, "asymmetry": 0.0, "Vzz_axis": "along c"}, "Sn1": {"Vzz_1e21_V_per_m2": -11.8, "asymmetry": 0.0}, "Sn2": {"Vzz_1e21_V_per_m2": -2.25, "asymmetry": 0.0}}}, "ground_state": {"method": "r²SCAN", "program": "our DFT code", "energy_above_hull_meV_per_atom": 28, "magnetic_order": "none"}, "notes_on_the_results": {"notes": ["At Pt, a coarser mesh of k-points changes the gradient by 7%.", "By Löwdin's projections in our DFT code, Pt's d orbitals hold 9.09 electrons, and dxy + dx²−y² − (dxz + dyz)/2 − dz² is +0.03, with z along the axis of Vzz. These counts move charge from anions to cations, so they compare only between sites with like neighbours, and to about 0.03 electron. A positive imbalance makes Vzz more positive, but uneven p orbitals, which aren't counted, often outweigh it.", "The gradient at Pt is what is left of large parts that cancel.", "The gradient at Ni is less sure than the known error says. In our repeats of gradients over 0.3 × 10²¹ V/m² that passed our other checks, our DFT code's and VASP's sizes differed by over a quarter at 17 of 48 sites of Ni, against 4% of the sites of most other elements.", "At La, Ni, Sn1 and Sn2, a coarser mesh of k-points may change the gradient by up to a quarter, or by 0.04 × 10²¹ V/m² where it is small.", "The remaining notes are on the crystal's structure and ground state.", "Another structure of this formula, one from OQMD in space group P2_1/m, lies 25 meV per atom below the crystal."]}, "run_times": {"this_property": ["Our DFT code, r²SCAN single point with electric field gradients (10 atoms, 1,960 k-points): 1.7 min on 4 vCPUs (Intel Xeon).", "Our DFT code, r²SCAN single point with electric field gradients on a coarser k-mesh as a check (10 atoms, 968 k-points): 1.8 min on 4 vCPUs (Intel Xeon).", "Our DFT code, r²SCAN single point (10 atoms, 432 k-points): 62 s on 4 vCPUs (Intel Xeon).", "Together these used 18 vCPU-minutes."]}}